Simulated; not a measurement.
{"formula": "Cu6GeNbS8", "space_group": "P6_3mc", "property": "band gap", "method": {"name": "HSE06, without phonons or spin–orbit coupling", "program": "dft", "known_error": "In our tests HSE06 closed several narrow gaps, of up to 0.3 eV, and an optical one of 0.75 eV. A zero can also be false where the real crystal has a lower symmetry."}, "notes": ["The calculation keeps the crystal's symmetry, so it could miss a gap that needs orbitals or charges to order, or atoms to pair."], "structure": {"cell": {"a": 7.506, "c": 12.412}, "sites": [["Cu", "6c", 0.1598, 0.8402, 0], ["Cu", "6c", 0.4954, 0.5046, 0.2459], ["Ge", "2a", 0, 0, 0.2468], ["Nb", "2b", "1/3", "2/3", 0.8743], ["S", "2a", 0, 0, 0.4285], ["S", "2b", "1/3", "2/3", 0.6882], ["S", "6c", 0.1645, 0.8355, 0.183], ["S", "6c", 0.5008, 0.4992, 0.9356]], "relaxed_in": "r²SCAN", "starting_structure": "a guess, made by putting other elements into another crystal's structure, and relaxing or resizing it with learned potentials"}, "values": {"band_gap_eV": 0.0}, "ground_state": {"method": "r²SCAN", "program": "dft", "energy_above_hull_meV_per_atom": 21, "band_gap_eV": 0.0, "magnetic_order": "none"}, "notes_on_the_results": {"notes": ["The remaining notes are on the crystal's structure and ground state.", "The ground state's Fermi level lies about 0.3 eV below a gap of about 1.0 eV, with 2 holes between them for every 32 atoms."]}, "run_times": {"this_property": ["HSE06 single point with band energies (32 atoms, 48 k-points, bands at 6 k-points): 97 s on 32 vCPUs (AMD EPYC).", "HSE06 single point (32 atoms, 48 k-points): 53 s on 32 vCPUs (AMD EPYC).", "Together these used 80 vCPU-minutes."]}}